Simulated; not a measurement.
{"formula": "AlPS4", "space_group": "P-42c", "property": "point defect", "of": {"defect": "interstitial H"}, "method": {"name": "r²SCAN+rVV10 supercell at one k-point, searched from several starting structures in PBEsol, corrected for its size, and set against HSE06's band edges", "program": "VASP 6.6.1, with our DFT code for the band edges and the permittivity, and pydefect 0.10.1 for the correction", "known_error": "This sort of defect wasn't checked systematically, but donors' levels deeper than 0.1 eV were 0.4 eV from measured ones on average, and anion vacancies' 0.6 eV; formation energies were 0.5 eV off for Schottky and Frenkel pairs, nearly all in halides, and a like calculation of neutral oxygen vacancies was 0.8 eV off."}, "notes": ["Charges from +1 to −1 were calculated, in a supercell of 48 atoms whose images lie 11.4 Å apart. There, at one mean-value k-point, away from Γ, VASP relaxed ten defect structures with PBEsol, and then, with r²SCAN+rVV10, the best at each charge that the defect held. A relaxation stops, often at its first step in the second functional, once it is predicted to gain under 4 meV more in the first or 8 meV in the second, and that gain is counted. One that runs out of steps may have up to 50 meV left. The size correction (after Kumagai and Oba) uses a static permittivity of 4.8 to 5.8 by axis.", "H₂ is taken as no richer than at 1000 K and 1 bar, and all else is at 0 K. Steam and hydrogen's other gaseous compounds are counted only as solids at 0 K, so in a crystal that hydrogen reduces easily the true formation energy is higher.", "Only its likeliest places were calculated, so a lower one may have been missed. Only the nearest neighbours are listed, so longer bonds may be left out. HSE06 often makes so wide a gap too narrow, by a few tenths of an eV or, in the widest, by over 2 eV, so levels may lie further from one edge or both than is given, and one just inside the true gap may be missed. The edges' error also passes into the formation energies of charged states, and of those with a shallow or localised carrier.", "The remaining notes are on the crystal's structure and ground state.", "The gap in r²SCAN+rVV10 is typically 20 to 30% too narrow, by our tests."], "structure": {"cell": {"a": 5.678, "c": 8.967}, "sites": [["Al", "2a", 0, 0, 0.25], ["P", "2b", 0.5, 0, 0.25], ["S", "8n", 0.2042, 0.2764, 0.6235]], "relaxed_in": "r²SCAN+rVV10", "starting_structure": "a calculated one from the Materials Project"}, "values": {"host_band_gap_eV": 3.73, "stable_charges": [1, -1], "further_charges_may_be_stable": true, "transition_levels": [{"charges": "+1/-1", "above_valence_band_eV": 1.91, "below_conduction_band_eV": 1.81}], "formation_energy_with_fermi_level_at_valence_band_top_eV": {"+1": 0.07, "0": 1.98, "-1": 3.89}, "formation_energy_with_fermi_level_in_mid_gap_eV": 1.93, "growth_for_these_energies": {"favours_the_defect": "most", "chemical_potentials_from_elements_at_0_K_eV": {"H": -0.71}, "in_equilibrium_with": ["H₂ gas at 1000 K and 1 bar"]}, "capture_of_a_carrier": {"charge_before": -1, "captures": "hole", "zero_phonon_line_eV": 1.91, "relaxation_energy_eV": 0.7, "mean_phonon_energy_meV": null, "huang_rhys_factor": null, "classical_barrier_to_nonradiative_capture_eV": null, "emission_peak_if_radiative_eV": 1.21, "emission_width_at_300_K_eV": 0.49}}, "ground_state": {"method": "r²SCAN+rVV10", "program": "our DFT code", "energy_above_hull_meV_per_atom": 0, "magnetic_order": "none"}, "notes_on_the_results": {"notes": ["Aligned by the mean electrostatic potential, HSE06's valence-band top lies 0.45 eV below r²SCAN+rVV10's, and its conduction-band bottom 0.34 eV above r²SCAN+rVV10's, whose gap is 2.94 eV with the supercell's settings. Unless it is said below, a deep level stays put while those edges move, so its depth changes by that edge's shift.", "The level (+1/−1) takes more than one electron at once, but there the charge 0 lies 0.00 eV higher, so near that a negative U isn't shown.", "At a charge of +1, it has 1 S at 1.43 Å. At a charge of −1, it has 1 S at 1.34 Å, and one S atom has moved 0.8 Å towards it.", "At a charge of −1 the defect can capture a hole from the valence-band top, which frees 1.91 eV. The atoms then rearrange, by 10.7 amu^½ Å in mass-weighted distance, and give 0.70 eV to phonons, so the emission peaks at 1.21 eV. Of that relaxation, 0.07 eV is the correction for the cell's size, mostly for the ions' polarisation beyond it. The motion and its forces are only those within the cell. An atom moves by 1.5 Å or more, so that distance is too long if a like site lies nearer. By the forces that set off that motion, the phonons' mean energy is 41 meV, and so the Huang–Rhys factor is 17. That makes the band 0.40 eV wide at half its height in the cold, and 0.49 eV at 300 K. The two states' parabolas cross 0.53 eV up, which is the classical barrier to capture without light. Any error in HSE06's gap passes into these energies. This capture is at the level (0/−1), 1.91 eV above the valence-band top and 1.82 eV below the conduction-band bottom. That isn't among the levels above, since the state at a charge of 0 misses being stable by 0.00 eV where it comes nearest. In that state, with one unpaired electron and 66% of the atoms' spin on one P and one S, it has 1 S at 1.37 Å. One pair of parabolas doesn't describe so long a move, so the phonons' energy, the Huang–Rhys factor and the barrier can't be trusted. In our tests in GaN, this method's emission peaks were 0.15 to 0.9 eV too low.", "H is bonded at −1 as it is at +1, so it isn't a hydride there, and the two electrons are on the host."]}, "run_times": {"this_property": ["Our DFT code, r²SCAN single point, 2 runs (12 atoms): 7 s (36 k-points) and 13 s (150 k-points) on 4 vCPUs (AMD EPYC).", "Our DFT code, r²SCAN single point with band energies, 4 runs (12 atoms): from 8 s (64 k-points, bands at 4 k-points) to 15 s (36 k-points, bands at 44 k-points) on 4 vCPUs (AMD EPYC), summing to 43 s.", "Our DFT code, HSE06 single point with band energies (12 atoms, 32 k-points, bands at 2 k-points): 41 s on 16 vCPUs (AMD EPYC).", "Our DFT code, r²SCAN DFPT Γ-point phonons, permittivity and Born charges with their ground state (12 atoms, 36 k-points, further k-points of its own for the field's response): 16 s on 16 vCPUs (AMD EPYC).", "pydefect, finite-size charge corrections, 11 runs: 3 to 4 s each on 4 vCPUs (Intel Xeon), summing to 37 s.", "Its runs, timed or not, include those on the perfect crystal, and any on an element, but not those behind its hull of competing phases."]}}